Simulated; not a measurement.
{"formula": "CrFe2Pt", "space_group": "I4/mmm", "property": "orbital make-up of the electronic states", "method": {"name": "r²SCAN, with Löwdin's projections of the states", "program": "our DFT code", "known_error": "In our tests on 61 crystals, our DFT code and VASP agreed within 0.05 eV on a centre and 1 point on a share nine times in ten, but another choice of orbitals often changes a share by 10 to 60% of itself, and typically moves a centre by 0.1 eV, or by 0.3 for an early metal's d and 0.7 for a metal's p."}, "notes": ["Our DFT code projects the states on free atoms' orbitals, made orthogonal by Löwdin's method, and our own script averages over energy, so counts and shares are approximate.", "A shell's centre is the mean energy of the middle 80% of its filled states, over all its element's atoms, and its marks are the means around their 10% and 90% points. Its count includes its share of the bonds, so a formally empty shell has one too.", "Energies are from the Fermi level, and states are counted down to −12 eV, or −17 for Cr 3d. A shell may have gaps between its marks, so its centre is a mean and needn't be a level. Weight in a distant band can pull a mark far out, and the centre too.", "Densities of states are of both spins, and are converged to about 5%, except beside narrow peaks and in dips. Those at the Fermi level are averaged over about 0.1 eV, so beside a steep edge they take in its tail.", "The rest of the states lies in shells that aren't named, such as most elements' outer s, or in no orbital, as between the atoms. Most metals' empty p shells aren't projected on, so their neighbours' counts and shares take in part of that weight.", "These states are calculated without spin–orbit coupling, which would split Pt 5d.", "The remaining notes are on the crystal's structure and ground state.", "r²SCAN puts the magnetic metals Cr, Fe and Co too low in energy beside many of their compounds, so one that has been made can seem unstable, most of all where that element is among its competing phases.", "r²SCAN can give a metal moments that are too large, or that the real one lacks, and can choose the wrong order."], "caution": "The crystal's structure or ground state is in some doubt; see the notes after the results.", "structure": {"cell": {"a": 3.713, "c": 7.711}, "sites": [["Cr", "2a", 0, 0, 0], ["Fe", "4d", 0, 0.5, 0.25], ["Pt", "2b", 0, 0, 0.5]], "relaxed_in": "r²SCAN", "starting_structure": "a calculated one from the Alexandria database"}, "values": {"filled_shells": {"Cr 3d": {"electrons_per_atom": 5.0, "centre_eV": -2.51, "lower_mark_eV": -5.2, "upper_mark_eV": -0.8}, "Fe 3d": {"electrons_per_atom": 6.6, "centre_eV": -3.06, "lower_mark_eV": -5.2, "upper_mark_eV": -0.9}, "Pt 5d": {"electrons_per_atom": 9.0, "centre_eV": -4.17, "lower_mark_eV": -5.7, "upper_mark_eV": -1.7}}, "states_at_the_fermi_level_per_eV_per_atom": 0.52, "mean_states_per_eV_per_atom_in_ranges_from_the_fermi_level": {"−1.5 to 0 eV": 0.89, "−0.3 to 0 eV": 0.6, "0 to 0.3 eV": 0.51, "0 to 1.5 eV": 0.91}, "shares_at_the_fermi_level_percent": {"Fe 3d": 52, "Cr 3d": 21, "Pt 5d": 7, "the rest": 20}, "states_at_the_fermi_level_per_eV_per_atom_of_its_element": {"Cr 3d": 0.45, "Fe 3d": 0.54, "Pt 5d": 0.14}}, "ground_state": {"method": "r²SCAN", "program": "our DFT code", "energy_above_hull_meV_per_atom": 41, "magnetic_order": "ferrimagnetic"}, "notes_on_the_results": {"notes": ["Within 1.5 eV of the Fermi level the density of states, per eV and atom and averaged over about 0.1 eV, is highest (1.62) at +1.35 eV. Within 1.5 eV of the Fermi level it is lowest (0.50) at +0.40 eV.", "The remaining notes are on the crystal's structure and ground state.", "Another structure of this formula, one from Alexandria in space group P4/mmm, lies 13 meV per atom below the crystal."]}, "run_times": {"this_property": ["Our DFT code, r²SCAN single point with density of states (4 atoms, 11×11×11 k-mesh, 20×20×20 k-mesh for the density of states, spin-polarised): 25 s on 16 vCPUs (AMD EPYC)."]}}